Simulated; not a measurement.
{"material": "amorphous Al₇₆Ti₂₄ oxide", "family": "optical oxide films and glasses", "design": {"base": "Al", "second": "Ti", "second_percent": 24, "third": null, "third_percent": 0, "fourth": null, "fourth_percent": 0}, "nominal_atomic_percent": {"Al": 29.01, "O": 61.83, "Ti": 9.16}, "method": "One cell of this glass, which learned potentials quenched from the melt and DFT then relaxed. One cell's values scatter about the glass's. Springs kept the hot anions from pairing. So fast a quench leaves more disorder than a real glass has, and the composition may really crystallise or unmix. VASP then calculated the cells in r²SCAN+rVV10 at one k-point, without spin. A cell counts as relaxed if no force is over 0.15 eV/Å. A learned potential proposes how the ions follow a strain or a field, and directions in which it slides are pinned. That can leave one cell's modulus a fifth too high. The moduli are Voigt's averages, an upper bound. Neighbours are counted within 1.32 times the cation's usual distance to its three nearest anions, and their means are over the cations. The mean bond length averages each kind of bond's median. The formation energy is from the elements' crystals and molecules, whose runs had their own cutoff and k-meshes, with no correction. The electrons' responses are plain r²SCAN's. The spectrum is of independent electrons on a finer mesh, with the empty bands raised by HSE06's shift. Tauc's line is fitted where α is 30,000 to 200,000 per cm, and no gap is given where it ends well below the cells' lowest transitions. The index is at 633 nm, from ε∞ in a finite field, with that spectrum's dispersion.", "check_against_measurements": {"summary": "Against measurements on dense films and bulk glasses of oxides and oxynitrides, this method's mean error, and its root-mean-square error in a change, were: density 1% low and 5% (45 cases); Young's modulus 18% low and 21% (29 cases); index 1% high and 3% (34 cases); dielectric constant κ 3% low and 37% (76 cases); Tauc gap 13% low and 23% (31 cases, and 1 with no value). Over amorphous materials of all sorts, they were 1% high and 2% for 50 bond lengths, and 1% high and 13% for 53 coordination numbers. No formation energy or thermal conductivity was compared.", "properties": {"density": {"bar": "met", "least_change_taken_as_resolved": "12%"}, "Young's modulus": {"bar": "missed, with an error in a change of 21% (23% among films), against a bar of 11% and 64% for predicting no change", "least_change_taken_as_resolved": "26%"}, "refractive index": {"bar": "missed, with an error in a change of 4.1% among films, against a bar of 3.5% and 19% for predicting no change", "least_change_taken_as_resolved": "7%"}, "dielectric constant κ": {"bar": "missed, with an error in a change of 37% (45% among films), against a bar of 15% and 90% for predicting no change", "least_change_taken_as_resolved": "57%"}, "Tauc gap": {"bar": "missed, with an error in a change of 23%, against a bar of 9% and 39% for predicting no change", "least_change_taken_as_resolved": "26%"}, "mean bond length": {"bar": "missed, with an error in a change of 2.7% among films, against a bar of 2% and 22% for predicting no change", "least_change_taken_as_resolved": "4%"}, "mean coordination number": {"bar": "missed, with an error in a change of 13% (15% among films), against a bar of 10% and 69% for predicting no change", "least_change_taken_as_resolved": "17%"}}}, "atoms_in_the_cell": {"Al": 28, "O": 60, "Ti": 9}, "density_g_per_cm3": 3.299, "youngs_modulus_gpa": 156.408, "mean_coordination": 4.946, "mean_bond_length_angstrom": 1.855, "formation_energy_ev_per_atom": -3.248, "bulk_modulus_gpa": 120.997, "shear_modulus_gpa": 60.88, "failures": [], "structure_from_the_learned_potential": {"cubic_cell_side_angstrom": 10.255, "positions_angstrom": {"Al": [[4.434, 0.806, 5.108], [6.528, 1.52, 8.451], [0.921, 7.611, 4.741], [1.598, 4.238, 1.761], [8.006, 7.509, 8.425], [10.191, 6.221, 10.125], [2.911, 5.33, 9.576], [8.688, 2.033, 0.587], [1.116, 4.209, 7.898], [2.855, 2.243, 3.023], [1.182, 9.917, 2.549], [4.327, 7.429, 4.631], [10.149, 9.478, 7.072], [0.886, 4.522, 4.719], [9.487, 2.071, 3.588], [4.241, 9.602, 2.398], [5.243, 4.609, 3.669], [8.039, 4.273, 1.84], [8.112, 4.49, 8.83], [4.556, 7.159, 8.461], [7.645, 1.062, 5.666], [4.052, 6.523, 1.603], [1.558, 1.477, 0.068], [3.415, 5.409, 6.235], [3.402, 2.355, 7.926], [9.9, 6.899, 2.497], [4.144, 10.104, 9.356], [6.372, 6.096, 6.699]], "O": [[9.641, 8.273, 8.278], [1.485, 9.978, 6.334], [7.9, 3.732, 0.161], [4.28, 9.247, 5.161], [5.202, 0.449, 3.414], [8.577, 7.917, 3.408], [0.27, 6.057, 4.104], [6.493, 8.639, 1.779], [5.863, 1.858, 5.334], [6.726, 1.504, 1.328], [5.533, 5.841, 2.305], [9.877, 8.417, 5.629], [0.302, 5.378, 1.419], [6.276, 7.436, 4.371], [4.658, 9.812, 0.73], [8.065, 1.46, 9.251], [7.822, 8.78, 9.738], [5.871, 0.027, 8.979], [6.277, 7.119, 8.331], [8.727, 0.186, 1.01], [3.845, 0.748, 6.871], [7.324, 9.619, 5.905], [6.119, 4.755, 5.348], [2.54, 3.641, 8.911], [6.828, 3.774, 3.019], [3.922, 7.886, 2.806], [7.94, 6.912, 6.559], [3.573, 5.77, 8.006], [6.77, 4.625, 7.712], [2.789, 1.656, 4.777], [9.472, 0.826, 6.357], [1.869, 3.827, 3.443], [7.924, 1.418, 3.967], [2.468, 7.601, 5.576], [1.0, 10.164, 0.8], [9.227, 2.924, 2.11], [2.058, 2.547, 1.396], [3.967, 3.625, 6.489], [1.179, 5.665, 9.077], [5.185, 2.574, 8.328], [2.808, 0.342, 2.642], [0.931, 8.259, 3.084], [8.645, 6.074, 9.301], [9.564, 3.816, 7.98], [2.948, 5.173, 1.161], [0.029, 2.295, 9.919], [0.431, 0.815, 3.685], [1.619, 4.918, 6.281], [0.15, 0.231, 8.606], [4.774, 6.876, 6.358], [8.277, 5.969, 2.086], [10.17, 3.023, 4.929], [2.936, 1.105, 9.264], [1.294, 2.368, 7.181], [7.484, 2.131, 7.068], [4.063, 6.843, 10.146], [4.509, 2.997, 3.124], [3.873, 5.622, 4.407], [3.655, 8.717, 8.324], [10.061, 7.745, 0.759]], "Ti": [[9.531, 1.878, 8.084], [1.121, 1.482, 5.572], [9.711, 9.342, 10.084], [3.136, 9.198, 6.597], [6.251, 1.953, 3.011], [5.797, 3.369, 6.557], [6.784, 9.902, 0.493], [8.016, 8.154, 5.193], [6.924, 7.173, 2.674]]}}, "structure_relaxed_by_dft": {"cubic_cell_side_angstrom": 10.26, "positions_angstrom": {"Al": [[4.432, 0.8, 5.116], [6.538, 1.528, 8.447], [0.917, 7.616, 4.741], [1.613, 4.25, 1.768], [8.02, 7.506, 8.434], [10.204, 6.229, 10.134], [2.927, 5.335, 9.58], [8.71, 2.039, 0.581], [1.117, 4.22, 7.904], [2.854, 2.246, 3.024], [1.179, 9.922, 2.545], [4.338, 7.437, 4.634], [10.15, 9.475, 7.073], [0.884, 4.52, 4.727], [9.487, 2.069, 3.59], [4.236, 9.611, 2.4], [5.244, 4.612, 3.672], [8.027, 4.269, 1.848], [8.111, 4.494, 8.842], [4.566, 7.166, 8.461], [7.645, 1.056, 5.668], [4.065, 6.529, 1.6], [1.564, 1.488, 0.073], [3.418, 5.411, 6.238], [3.388, 2.355, 7.924], [9.91, 6.895, 2.499], [4.145, 10.11, 9.364], [6.376, 6.099, 6.708]], "O": [[9.672, 8.252, 8.281], [1.483, 9.983, 6.349], [7.899, 3.737, 0.168], [4.278, 9.25, 5.166], [5.201, 0.44, 3.424], [8.582, 7.916, 3.411], [0.266, 6.059, 4.114], [6.513, 8.643, 1.77], [5.863, 1.845, 5.353], [6.703, 1.499, 1.332], [5.54, 5.843, 2.315], [9.879, 8.425, 5.629], [0.316, 5.39, 1.424], [6.281, 7.457, 4.372], [4.657, 9.804, 0.731], [8.067, 1.494, 9.252], [7.843, 8.809, 9.716], [5.873, 0.048, 8.994], [6.29, 7.111, 8.342], [8.72, 0.199, 0.999], [3.833, 0.74, 6.874], [7.328, 9.62, 5.93], [6.121, 4.763, 5.354], [2.543, 3.644, 8.914], [6.828, 3.768, 3.036], [3.932, 7.891, 2.809], [7.95, 6.912, 6.563], [3.584, 5.774, 8.006], [6.77, 4.622, 7.72], [2.791, 1.646, 4.771], [9.478, 0.829, 6.353], [1.874, 3.831, 3.452], [7.924, 1.416, 3.973], [2.464, 7.614, 5.58], [0.984, 10.184, 0.797], [9.227, 2.925, 2.11], [2.055, 2.554, 1.4], [3.966, 3.624, 6.483], [1.186, 5.67, 9.085], [5.183, 2.563, 8.304], [2.802, 0.345, 2.631], [0.928, 8.265, 3.086], [8.658, 6.072, 9.311], [9.569, 3.822, 7.987], [2.964, 5.173, 1.161], [0.035, 2.294, 9.908], [0.431, 0.814, 3.688], [1.62, 4.922, 6.285], [0.111, 0.229, 8.597], [4.784, 6.893, 6.365], [8.283, 5.96, 2.103], [10.179, 3.019, 4.929], [2.934, 1.105, 9.271], [1.301, 2.371, 7.179], [7.505, 2.141, 7.064], [4.079, 6.845, 10.149], [4.511, 2.993, 3.134], [3.881, 5.632, 4.417], [3.666, 8.725, 8.33], [10.055, 7.75, 0.762]], "Ti": [[9.53, 1.89, 8.076], [1.125, 1.47, 5.573], [9.719, 9.348, 10.074], [3.137, 9.193, 6.602], [6.246, 1.949, 3.015], [5.798, 3.371, 6.561], [6.789, 9.918, 0.494], [8.014, 8.155, 5.197], [6.939, 7.179, 2.676]]}}, "run_times": ["melt and quench on the learned potential PET-MAD-S 1.6 (with VASP's single points, to correct its pressure), 6 runs (97 to 102 atoms): 4,474 to 6,767 s each on 4 vCPUs (AMD EPYC).", "r²SCAN+rVV10 relaxation in VASP, 6 runs (97 to 102 atoms): 310 to 1,076 s each on 16 vCPUs (AMD EPYC).", "r²SCAN response to a field in VASP, 4 runs (97 to 102 atoms): 713 to 1,248 s each on 16 vCPUs (AMD EPYC).", "r²SCAN+rVV10 force constants in VASP, 4 runs (97 to 102 atoms): 474 to 1,117 s each on 16 vCPUs (AMD EPYC, Intel Xeon).", "r²SCAN+rVV10 elastic constants in VASP, 6 runs (97 to 102 atoms): 678 to 1,417 s each on 16 vCPUs (AMD EPYC).", "HSE06 levels in VASP, 4 runs (97 to 102 atoms): 96 to 188 s each on 16 vCPUs (AMD EPYC, Intel Xeon).", "r²SCAN optical spectrum in VASP, 4 runs (97 to 102 atoms): 325 to 619 s each on 16 vCPUs (AMD EPYC)."]}